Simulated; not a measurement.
{"formula": "PbMoO4", "space_group": "I4_1/a", "property": "band gap", "method": {"name": "HSE06, without phonons or spin–orbit coupling, but for the values that name the coupling", "program": "dft", "known_error": "In our tests on 25 oxides of early transition metals to which it gave 2 to 4 eV, HSE06 missed the measured gap, mostly an edge of absorption, by 0.4 eV on average, and was usually too wide."}, "notes": ["HSE06's band edges were sought on its k-mesh, at points where the ground state's bands lie at or near their edges, and where its own levels pointed to a narrower gap. So a place that symmetry doesn't fix is usually taken from those bands, and is only rough.", "The change that spin–orbit coupling makes to the gap is from HSE06 made self-consistent with it.", "Coordinates of k are in the reciprocal axes of the conventional cell."], "caution": "The crystal's structure or ground state is in some doubt; see the notes after the results.", "values": {"band_gap_eV": 3.74, "gap_type": "indirect", "valence_top_at": "near k = (0.34, 0.4, 0)", "conduction_bottom_at": "near k = (0.47, 0.03, 0.08)", "least_direct_gap_eV": 3.89, "least_direct_gap_at": "near k = (0.47, 0.01, 0)", "band_gap_with_spin_orbit_eV": 3.59, "least_direct_gap_with_spin_orbit_eV": 3.73}, "structure": {"origin_choice": 2, "cell": {"a": 5.455, "c": 12.065}, "sites": [["Pb", "4a", 0, 0.25, 0.125], ["Mo", "4b", 0, 0.25, 0.625], ["O", "16f", 0.1385, 0.0166, 0.7063]], "relaxed_in": "r²SCAN", "starting_structure": "a measured one from the Crystallography Open Database"}, "ground_state": {"method": "r²SCAN", "program": "dft", "energy_above_hull_meV_per_atom": 0, "band_gap_eV": 2.99, "band_gap_with_spin_orbit_eV": 2.86, "magnetic_order": "none"}, "notes_on_the_results": {"notes": ["The remaining notes are on the crystal's structure and ground state.", "Learned potentials relaxed some other structures of this formula and put them higher, and DFT didn't calculate them, so one may still be lower."]}, "run_times": {"this_property": ["HSE06 single point with band energies, 2 runs (12 atoms): 20 s (3×3×3 k-mesh, bands at 4 k-points) and 27 s (75 k-points, bands at 6 k-points) on 16 vCPUs.", "HSE06+SOC single point with band energies (12 atoms, 3×3×3 k-mesh, bands at 4 k-points): 80 s on 16 vCPUs (AMD EPYC).", "Together these used 34 vCPU-minutes."]}}